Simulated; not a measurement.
{"formula": "TaPd12Cu6", "space_group": "R-3", "property": "plasma frequency and Fermi velocity", "method": {"name": "r²SCAN", "program": "The DFT code and BoltzTraP2 26.3.1", "known_error": "In our tests on 28 metals, its plasma frequencies missed the measured ones by 13% in the median and were mostly too high, most of all in the magnets Fe and FeSn, at 1.7 and 2.6 times the measured."}, "notes": ["BoltzTraP2 interpolated the bands from 3299 irreducible k-points. The sums over the Fermi surface are at 300 K, without spin–orbit coupling. The plasma frequency is Drude's, unscreened. All electrons are taken to have one mean free path λ, which isn't calculated. Correlations that make electrons heavier are left out."], "values": {"plasma_frequency_eV": 3.46, "rms_fermi_velocity_1e5_m_per_s": 4.4, "resistivity_times_mean_free_path_1e-16_ohm_m2": 19.8, "lowest_plasma_frequency_eV": 3.14, "highest_plasma_frequency_eV": 4.02, "resistivity_times_mean_free_path_along_best_axis_1e-16_ohm_m2": 15.2, "resistivity_times_mean_free_path_along_worst_axis_1e-16_ohm_m2": 23.4}, "structure": {"cell": {"a": 11.756, "c": 6.686}, "sites": [["Ta", "3a", 0, 0, 0], ["Pd", "18f", 0.0135, 0.1401, 0.6672], ["Pd", "18f", 0.0672, 0.5613, 0.6708], ["Cu", "18f", 0.035, 0.2811, 0.3273]], "relaxed_in": "r²SCAN", "starting_structure": "a calculated one from the Alexandria database"}, "ground_state": {"method": "r²SCAN", "program": "dft", "energy_above_hull_meV_per_atom": 33, "magnetic_order": "none"}, "notes_on_the_results": {"notes": ["The plasma frequency is 3.14 eV in the ab plane and 4.02 along c, with a root mean square of 3.46. On their own k-mesh, these sums have 0.33 states per eV and atom at the Fermi level.", "The resistivity times λ is 23.4 × 10⁻¹⁶ Ω m² in the ab plane and 15.2 along c, with a harmonic mean of 19.8."]}, "run_times": {"this_property": ["r²SCAN single point with band energies, 17 runs (19 atoms, 200 k-points): from 27 s (bands at 60 k-points) to 3.5 min (bands at 390 k-points) on 16 vCPUs, summing to 23 min.", "BoltzTraP2, band interpolation and Boltzmann transport, 4 runs (19 atoms, 10 bands): from 4 s (60 irreducible k-points) to 13 s (1,170 irreducible k-points) on 4 vCPUs (Intel Xeon), summing to 27 s.", "BoltzTraP2, band interpolation and Boltzmann transport (19 atoms, 10 bands, 3,299 irreducible k-points): 26 s on 32 vCPUs (AMD EPYC).", "Together these used 6.4 vCPU-hours."]}}